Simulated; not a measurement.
{"material": "Zn(0001) on Ta₂O₅(111) (B-type pentoxide structure)", "family": "metal films on oxides and halides", "design": {"metal": "Zn(0001)", "substrate": "Ta2O5(111)"}, "interface": "Zn(0001) on Ta₂O₅(111) (B-type pentoxide structure)", "metal_structure": "hcp", "model": "A clean film on a clean face, at 0 K. It is strained to a common cell with at least six of its atoms to a layer, and never to a smaller one or a multiple of that, even where the two lattices match, so it usually meets the face at many different sites. The work of adhesion is the work to part them, or twice the metal's surface energy if that is less. The contact angle follows from it by the Young–Dupré equation.", "method": "r²SCAN+rVV10 with PAW at 450 eV, in the DFT code. The learned potential PET-MAD searched for the face's reconstruction and the film's placing, and DFT relaxed the lowest that it found, with the ceramic's lower half held and the film's outer layers rigid. There is no dipole correction. Each material's crystal and surface energy, and an insulator's band edges, were calculated once beforehand, and aren't among this design's timed runs.", "check_against_measurements": {"summary": "The work of adhesion was compared with published wetting, mostly read at second hand (Harding 1970, Ogino 1973, Li 1992, Gladkikh 2015, and others). Nearly all is of liquid drops, whose works were divided by 0.78, the median ratio of the liquids' measured tensions to the calculated surface energies. On 46 pairs, changes were 0.73 J/m² off, against 0.84 for predicting none, but changes of substrate alone were no better than predicting none, and Fe, Co and Ni on silica came out about 1 J/m² too low. So the least change is supported only for a change of metal. A single contact angle, fitted to all pairs, does better, at 0.60. Pairs that reacted in the laboratory were left out, though some are allowed here, such as Ti on MgO. The angle was not scored, and the height and the barrier are unchecked. Three pairs that were found later, on Y₂O₃ and BaTiO₃, were missed by 0.4 to 0.6 J/m², and leave those figures nearly as they are. Only 16 of the listed crystals were compared, so the rest are unchecked, as are films of Sb, Bi and compounds.", "properties": {"work of adhesion": {"bar": "missed, with an error in a change of 0.73 J/m² where at most 0.45 was allowed, and 73% of signs right where 80% were needed", "least_change_taken_as_resolved": "0.8 J/m²"}}, "failed": {"a work of adhesion's change between two substrates": "an error in a change of 0.68 J/m², against a bar of 0.45 and 0.60 for predicting no change"}}, "warnings": ["A barrier below about 1 eV may be no barrier at all, since r²SCAN's Fermi level stops near its own conduction edge, which lies up to 0.8 eV below HSE06's.", "There is no Hubbard U, and no spin unless the metal is a magnet, so electrons that pass to the oxide's cations are poorly described."], "work_of_adhesion_J_per_m2": 0.48, "work_to_part_J_per_m2": 0.48, "work_to_part_before_sides_relax_J_per_m2": 0.71, "work_to_part_by_PET_MAD_J_per_m2": 0.29, "given_back_as_sides_relax_J_per_m2": {"film": 0.07, "ceramic": 0.17}, "contact_angle_degrees": 100, "metal_surface_energy_J_per_m2": 0.58, "ceramic_surface_energy_mean_of_both_faces_J_per_m2": 1.17, "first_layer_above_highest_ceramic_atom_angstrom": 2.27, "first_layer_to_nearest_ceramic_atom": {"Zn–O": {"least_angstrom": 2.0, "mean_angstrom": 3.05, "film_atoms": 17, "film_atoms_near_the_least": 3, "near_means_within_angstrom": 0.35}, "Zn–Ta": {"least_angstrom": 3.1, "mean_angstrom": 3.77, "film_atoms": 17, "film_atoms_near_the_least": 4, "near_means_within_angstrom": 0.35}}, "in_the_top_angstrom_of_a_cell_of_the_bare_face": "5 O and 2 Ta", "area_angstrom2": 100.1, "film_principal_strains": [0.0137, -0.0207], "angle_as_laid_between_film_shortest_in_plane_bond_and_face_shortest_repeat_degrees": 19.3, "k_mesh": [4, 2, 1], "electron_barrier_with_HSE06_edges_eV": 0.88, "ceramic_HSE06_gap_on_its_mesh_eV": 4.79, "barrier_range_over_the_middle_atoms_eV": 0.45, "barrier_definition": "The bulk's HSE06 conduction edge, lined up on the electrostatic potential at the slab's middle atoms, less the slab's r²SCAN+rVV10 Fermi level. The range is the span of those atoms' line-ups. That span is between single sites of a thin, relaxed slab, and isn't the mean's error. In 173 test designs the innermost atoms alone moved the mean by at most about 0.25 eV.", "bulk_HSE06_and_r2SCAN_edges_seconds_on_16_CPUs": 100, "crystals": ["Ta₂O₅ is indexed in C2/c, with a = 12.782 Å, b = 4.846 Å, c = 5.512 Å, β = 104.2°, as DFT relaxed it. It started from the Crystallography Open Database's entry 1528678, of Nb2O5, which PET-MAD relaxed first."], "structure_relaxed_by_PET_MAD": {"cell_angstrom": [[6.835, 0.0, 0.0], [-0.906, 14.651, 0.0], [0.0, 0.0, 30.338]], "elements": ["O", "O", "O", "O", "O", "O", "Ta", "Ta", "O", "O", "Ta", "Ta", "O", "O", "O", "O", "Ta", "Ta", "O", "O", "Ta", "Ta", "O", "O", "O", "O", "O", "O", "O", "O", "O", "O", "O", "O", "Ta", "Ta", "O", "O", "Ta", "Ta", "O", "O", "O", "O", "Ta", "Ta", "O", "O", "Ta", "Ta", "O", "O", "O", "O", "O", "O", "O", "O", "O", "O", "O", "O", "Ta", "Ta", "O", "O", "Ta", "Ta", "O", "O", "O", "O", "Ta", "Ta", "O", "O", "Ta", "Ta", "O", "O", "O", "O", "O", "O", "Zn", "Zn", "Zn", "Zn", "Zn", "Zn", "Zn", "Zn", "Zn", "Zn", "Zn", "Zn", "Zn", "Zn", "Zn", "Zn", "Zn", "Zn", "Zn", "Zn", "Zn", "Zn", "Zn", "Zn", "Zn", "Zn", "Zn", "Zn", "Zn", "Zn", "Zn", "Zn", "Zn", "Zn", "Zn", "Zn", "Zn", "Zn", "Zn", "Zn", "Zn", "Zn", "Zn", "Zn", "Zn", "Zn", "Zn", "Zn", "Zn", "Zn", "Zn", "Zn", "Zn", "Zn", "Zn", "Zn", "Zn", "Zn", "Zn", "Zn", "Zn", "Zn", "Zn", "Zn", "Zn", "Zn", "Zn", "Zn"], "positions_angstrom": [[2.643, 1.044, 5.5], [2.19, 8.37, 5.5], [-0.392, 14.304, 5.936], [0.061, 6.979, 5.936], [0.587, 2.85, 6.247], [0.134, 10.175, 6.247], [2.49, 2.67, 6.421], [2.038, 9.995, 6.421], [4.475, 2.781, 6.409], [4.022, 10.106, 6.409], [2.071, 6.576, 6.381], [1.618, 13.901, 6.381], [2.413, 4.797, 5.952], [1.961, 12.122, 5.952], [5.806, 4.953, 7.202], [5.353, 12.278, 7.202], [5.96, 3.128, 7.468], [5.508, 10.454, 7.468], [3.934, 6.97, 7.013], [3.481, 14.296, 7.013], [5.79, 6.835, 7.433], [5.337, 14.161, 7.433], [1.188, 6.394, 7.989], [0.735, 13.72, 7.989], [2.382, 2.05, 8.139], [1.929, 9.376, 8.139], [6.637, 1.28, 8.318], [6.184, 8.605, 8.318], [0.588, 3.772, 9.036], [0.135, 11.097, 9.036], [4.845, 3.111, 9.109], [4.392, 10.436, 9.109], [5.779, 6.126, 9.492], [5.326, 13.452, 9.492], [1.007, 5.528, 9.813], [0.554, 12.854, 9.813], [2.915, 5.445, 9.83], [2.462, 12.77, 9.83], [1.219, 1.891, 9.84], [0.767, 9.217, 9.84], [1.555, 0.135, 10.263], [1.102, 7.46, 10.263], [4.431, 0.711, 10.404], [3.978, 8.036, 10.404], [4.338, 6.281, 10.799], [3.896, 13.592, 10.784], [2.628, 2.701, 10.855], [2.145, 10.047, 10.836], [4.552, 2.658, 10.809], [4.065, 10.0, 10.829], [6.558, 2.095, 11.114], [6.121, 9.382, 11.226], [0.637, 5.052, 11.573], [0.22, 12.395, 11.584], [4.925, 4.392, 11.663], [4.488, 11.724, 11.653], [5.695, 6.914, 12.417], [5.231, 14.198, 12.319], [3.089, 6.111, 12.462], [2.67, 13.418, 12.496], [4.528, 1.766, 12.851], [3.899, 9.108, 12.723], [6.55, 1.304, 13.172], [6.102, 8.707, 13.208], [1.651, 1.184, 13.009], [1.112, 8.574, 13.67], [6.353, 5.004, 13.2], [5.959, 12.414, 13.214], [6.605, 3.189, 13.569], [6.13, 10.598, 13.539], [2.81, 3.453, 14.512], [2.55, 10.86, 14.481], [3.089, 1.681, 14.011], [2.925, 9.026, 14.287], [0.957, 5.521, 14.275], [0.582, 12.899, 14.292], [2.944, 5.501, 14.153], [2.572, 12.89, 14.207], [4.836, 5.235, 14.402], [4.462, 12.715, 14.442], [6.439, 0.82, 14.902], [5.023, 8.609, 14.804], [2.488, 14.745, 15.001], [2.888, 7.171, 15.08], [5.744, 15.609, 16.836], [7.664, 17.3, 17.614], [7.126, 19.936, 17.659], [6.571, 22.548, 17.722], [6.046, 25.104, 17.647], [5.482, 27.71, 17.598], [10.211, 16.49, 17.746], [9.592, 19.086, 17.672], [9.033, 21.672, 17.225], [8.551, 24.242, 17.594], [7.951, 26.85, 17.733], [8.26, 14.783, 17.489], [5.237, 18.207, 17.617], [11.481, 20.856, 17.669], [11.068, 23.4, 16.829], [10.44, 25.951, 17.6], [9.881, 28.569, 17.754], [6.807, 14.475, 20.071], [8.698, 16.186, 20.056], [8.152, 18.777, 20.058], [7.608, 21.358, 20.063], [7.048, 23.934, 20.065], [6.478, 26.529, 20.068], [11.196, 15.33, 20.112], [10.625, 17.912, 20.081], [10.055, 20.515, 20.076], [9.521, 23.066, 19.974], [8.966, 25.64, 20.019], [8.371, 28.257, 20.099], [6.249, 17.036, 20.057], [5.685, 19.642, 20.08], [5.122, 22.236, 20.107], [11.411, 24.788, 20.069], [10.855, 27.39, 20.09], [5.796, 15.627, 22.468], [7.7, 17.351, 22.468], [7.138, 19.936, 22.468], [6.576, 22.522, 22.468], [6.015, 25.107, 22.468], [5.453, 27.692, 22.468], [10.166, 16.489, 22.468], [9.604, 19.074, 22.468], [9.042, 21.66, 22.468], [8.48, 24.245, 22.468], [7.918, 26.831, 22.468], [8.262, 14.765, 22.468], [5.235, 18.213, 22.468], [11.508, 20.798, 22.468], [10.946, 23.383, 22.468], [10.384, 25.969, 22.468], [9.822, 28.554, 22.468], [6.806, 14.478, 24.838], [8.709, 16.202, 24.838], [8.147, 18.787, 24.838], [7.586, 21.372, 24.838], [7.024, 23.958, 24.838], [6.462, 26.543, 24.838], [11.175, 15.34, 24.838], [10.613, 17.925, 24.838], [10.051, 20.511, 24.838], [9.489, 23.096, 24.838], [8.927, 25.682, 24.838], [8.366, 28.267, 24.838], [6.244, 17.064, 24.838], [5.682, 19.649, 24.838], [5.12, 22.234, 24.838], [11.393, 24.82, 24.838], [10.831, 27.405, 24.838]]}, "structure_relaxed_by_DFT": {"cell_angstrom": [[6.835, 0.0, 0.0], [-0.906, 14.651, 0.0], [0.0, 0.0, 30.338]], "elements": ["O", "O", "O", "O", "O", "O", "Ta", "Ta", "O", "O", "Ta", "Ta", "O", "O", "O", "O", "Ta", "Ta", "O", "O", "Ta", "Ta", "O", "O", "O", "O", "O", "O", "O", "O", "O", "O", "O", "O", "Ta", "Ta", "O", "O", "Ta", "Ta", "O", "O", "O", "O", "Ta", "Ta", "O", "O", "Ta", "Ta", "O", "O", "O", "O", "O", "O", "O", "O", "O", "O", "O", "O", "Ta", "Ta", "O", "O", "Ta", "Ta", "O", "O", "O", "O", "Ta", "Ta", "O", "O", "Ta", "Ta", "O", "O", "O", "O", "O", "O", "Zn", "Zn", "Zn", "Zn", "Zn", "Zn", "Zn", "Zn", "Zn", "Zn", "Zn", "Zn", "Zn", "Zn", "Zn", "Zn", "Zn", "Zn", "Zn", "Zn", "Zn", "Zn", "Zn", "Zn", "Zn", "Zn", "Zn", "Zn", "Zn", "Zn", "Zn", "Zn", "Zn", "Zn", "Zn", "Zn", "Zn", "Zn", "Zn", "Zn", "Zn", "Zn", "Zn", "Zn", "Zn", "Zn", "Zn", "Zn", "Zn", "Zn", "Zn", "Zn", "Zn", "Zn", "Zn", "Zn", "Zn", "Zn", "Zn", "Zn", "Zn", "Zn", "Zn", "Zn", "Zn", "Zn", "Zn", "Zn"], "positions_angstrom": [[2.643, 1.044, 5.5], [2.19, 8.37, 5.5], [-0.392, 14.304, 5.936], [0.061, 6.979, 5.936], [0.587, 2.85, 6.247], [0.134, 10.175, 6.247], [2.49, 2.67, 6.421], [2.038, 9.995, 6.421], [4.475, 2.781, 6.409], [4.022, 10.106, 6.409], [2.071, 6.576, 6.381], [1.618, 13.901, 6.381], [2.413, 4.797, 5.952], [1.961, 12.122, 5.952], [5.806, 4.953, 7.202], [5.353, 12.278, 7.202], [5.96, 3.128, 7.468], [5.508, 10.454, 7.468], [3.934, 6.97, 7.013], [3.481, 14.296, 7.013], [5.79, 6.835, 7.433], [5.337, 14.161, 7.433], [1.188, 6.394, 7.989], [0.735, 13.72, 7.989], [2.382, 2.05, 8.139], [1.929, 9.376, 8.139], [6.637, 1.28, 8.318], [6.184, 8.605, 8.318], [0.588, 3.772, 9.036], [0.135, 11.097, 9.036], [4.845, 3.111, 9.109], [4.392, 10.436, 9.109], [5.779, 6.126, 9.492], [5.326, 13.452, 9.492], [1.007, 5.528, 9.813], [0.554, 12.854, 9.813], [2.915, 5.445, 9.83], [2.462, 12.77, 9.83], [1.219, 1.891, 9.84], [0.767, 9.217, 9.84], [1.555, 0.135, 10.263], [1.102, 7.46, 10.263], [4.431, 0.711, 10.404], [3.978, 8.036, 10.404], [4.336, 6.29, 10.82], [3.886, 13.595, 10.811], [2.624, 2.701, 10.839], [2.148, 10.046, 10.829], [4.551, 2.654, 10.826], [4.071, 10.0, 10.848], [6.565, 2.109, 11.089], [6.129, 9.397, 11.173], [0.64, 5.045, 11.555], [0.226, 12.392, 11.562], [4.924, 4.387, 11.648], [4.505, 11.728, 11.624], [5.702, 6.906, 12.348], [5.25, 14.206, 12.289], [3.088, 6.148, 12.429], [2.676, 13.414, 12.451], [4.519, 1.789, 12.854], [3.967, 9.165, 12.729], [6.563, 1.308, 13.174], [6.101, 8.697, 13.203], [1.674, 1.225, 13.105], [1.123, 8.578, 13.632], [6.352, 5.016, 13.202], [5.964, 12.408, 13.211], [6.601, 3.204, 13.569], [6.169, 10.598, 13.518], [2.81, 3.552, 14.387], [2.499, 10.886, 14.387], [3.124, 1.722, 14.102], [2.908, 9.039, 14.291], [0.943, 5.586, 14.243], [0.568, 12.953, 14.256], [2.941, 5.543, 14.136], [2.569, 12.879, 14.183], [4.851, 5.308, 14.369], [4.467, 12.693, 14.396], [6.364, 0.794, 14.86], [5.08, 8.538, 14.766], [2.546, 14.692, 14.943], [2.886, 7.204, 15.046], [5.773, 15.595, 16.834], [7.69, 17.308, 17.326], [7.137, 19.916, 17.356], [6.586, 22.528, 17.434], [6.05, 25.109, 17.367], [5.487, 27.694, 17.362], [10.193, 16.485, 17.45], [9.616, 19.062, 17.425], [9.072, 21.641, 17.254], [8.536, 24.245, 17.325], [7.952, 26.836, 17.467], [8.257, 14.763, 17.337], [5.249, 18.185, 17.353], [11.526, 20.797, 17.361], [11.031, 23.388, 16.832], [10.439, 25.962, 17.344], [9.87, 28.541, 17.497], [6.798, 14.486, 19.781], [8.698, 16.199, 19.77], [8.152, 18.782, 19.753], [7.608, 21.367, 19.734], [7.039, 23.948, 19.757], [6.471, 26.537, 19.767], [11.191, 15.345, 19.78], [10.625, 17.922, 19.765], [10.067, 20.512, 19.788], [9.522, 23.08, 19.695], [8.963, 25.652, 19.725], [8.368, 28.267, 19.796], [6.248, 17.05, 19.741], [5.69, 19.649, 19.764], [5.127, 22.235, 19.793], [11.41, 24.793, 19.752], [10.85, 27.394, 19.788], [5.805, 15.622, 22.115], [7.708, 17.345, 22.115], [7.147, 19.931, 22.115], [6.585, 22.516, 22.115], [6.023, 25.102, 22.115], [5.461, 27.687, 22.115], [10.174, 16.484, 22.115], [9.612, 19.069, 22.115], [9.05, 21.654, 22.115], [8.488, 24.24, 22.115], [7.927, 26.825, 22.115], [8.27, 14.76, 22.115], [5.243, 18.207, 22.115], [11.516, 20.793, 22.115], [10.954, 23.378, 22.115], [10.392, 25.963, 22.115], [9.83, 28.549, 22.115], [6.814, 14.473, 24.486], [8.718, 16.196, 24.486], [8.156, 18.782, 24.486], [7.594, 21.367, 24.486], [7.032, 23.953, 24.486], [6.47, 26.538, 24.486], [11.183, 15.334, 24.486], [10.621, 17.92, 24.486], [10.059, 20.505, 24.486], [9.498, 23.091, 24.486], [8.936, 25.676, 24.486], [8.374, 28.262, 24.486], [6.252, 17.058, 24.486], [5.69, 19.644, 24.486], [5.128, 22.229, 24.486], [11.401, 24.814, 24.486], [10.839, 27.4, 24.486]]}, "run_times": ["search of a film's placings with PET-MAD (152 atoms): 229 s on 16 vCPUs (AMD EPYC).", "r²SCAN+rVV10 relaxation of a slab, 5 runs (68 to 152 atoms): 154 to 829 s each on 16 vCPUs (AMD EPYC, Intel Xeon).", "r²SCAN+rVV10 levels of a slab (152 atoms): 132 s on 16 vCPUs (AMD EPYC)."]}